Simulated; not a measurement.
{"formula": "Ba2RuH6", "space_group": "Fm-3m", "property": "large polarons", "method": {"name": "r²SCAN, by Fröhlich's model and Feynman's solution of it, from the band masses, the Born charges and the vibrations at Γ", "program": "dft", "known_error": "In our tests on six simple semiconductors and halides, the electrons' coupling lay within 20% of the value that follows from measurements in five (listed by Devreese, arXiv:cond-mat/0004497) and was half of it in CuCl (whose measured phonon we took from memory), and holes, edges of d or f bands and compounds of Pb, Bi or Po weren't tested."}, "notes": ["Masses are in electron masses, at the polar phonons' energy from each band edge, and α is the Fröhlich coupling. The model leaves out short-range forces, which can trap a carrier whatever its α.", "The remaining notes are on the crystal's structure and ground state.", "The gap in r²SCAN is typically 20 to 30% too narrow, by our tests."], "values": {"electron_frohlich_coupling": 3.8, "electron_polaron_binding_meV": 137, "electron_polaron_mass_m_e": 3.6, "hole_frohlich_coupling": 7.33, "hole_polaron_binding_meV": null, "hole_polaron_mass_m_e": null, "mean_longitudinal_polar_phonon_meV": 34}, "structure": {"cell": {"a": 8.031}, "sites": [["Ba", "8c", 0.25, 0.25, 0.25], ["Ru", "4a", 0, 0, 0], ["H", "24e", 0.2151, 0, 0]], "relaxed_in": "r²SCAN", "starting_structure": "a calculated one from the Materials Project"}, "ground_state": {"method": "r²SCAN", "program": "dft", "energy_above_hull_meV_per_atom": 0, "magnetic_order": "none"}, "notes_on_the_results": {"notes": ["ε∞ is 4.15 and ε₀ is 10.7, and 1/ε∞ − 1/ε₀, as a mean over directions, is 0.147. The longitudinal polar modes that screen most lie between 25 and 182 meV. One mean stands for them only roughly.", "Electrons, at X: the conductivity mass is 1.1, and α uses ⟨√m⟩² = 1.5. Summed over the polar modes, α is 3.80, and with a mean phonon of 34 meV the length √(ħ/2mω) is 8.7 Å. The polaron is bound by 137 meV, and its mass is 3.6. With the band's anisotropy, the coupling adds to the polaron's mass, to first order, as α = 5.06 would in a round band. By direction and band, the masses run from about 0.49 to 4.0 or more, so one mass stands for them only roughly.", "Holes, at Γ: the conductivity mass is 5.9, and α uses ⟨√m⟩² = 5.5, over 3 bands. Summed over the polar modes, α is 7.33, and with a mean phonon of 34 meV the length √(ħ/2mω) is 4.5 Å. The polaron is bound by 295 meV, and its mass is 110. The bands' mixing, which is left out, would make the polaron heavier. The polaron's binding and mass count as no value, since so strongly coupled a carrier may well trap itself and hop, which a large polaron's model doesn't describe.", "Each band within 0.12 eV of an edge is calculated out to 0.4 Å⁻¹ from it, and interpolated smoothly between the calculated directions. The conductivity mass is from the carriers' mean squared speed in those bands, by Boltzmann's weights. Their kT is set to two fifths of the phonons' energy, so that a parabolic band's current would be carried at that energy.", "For the coupling and the range of masses, a band is taken as a parabola in each direction, which understates α and the polaron's mass where it flattens further out. Where it doesn't reach the phonons' energy, the parabola is fitted where it comes nearest to that, and is rough. In the coupling, a split-off band counts by its Boltzmann factor at 300 K, or is left out if it's over 0.04 eV away and flat in some direction. A polaron's mass is the conductivity mass times the factor that Feynman's whole solution gives for the ellipsoid that best fits its band."]}, "run_times": {"this_property": ["r²SCAN DFPT Γ-point phonons, permittivity and Born charges with their ground state (9 atoms, 5×5×5 k-mesh, further k-points of its own for the field's response): 18 s on 16 vCPUs (Intel Xeon).", "r²SCAN single point with band energies, 2 runs (9 atoms, 4×4×4 k-mesh): 6 s (bands at 56 k-points) and 6 s (bands at 49 k-points) on 4 vCPUs (Intel Xeon).", "Together these used 5.6 vCPU-minutes."]}}